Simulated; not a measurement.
{"formula": "ZnV4S8", "space_group": "F-43m", "property": "band gap and magnetic moments under pressure", "method": {"name": "r²SCAN, from cells of slightly less and more volume with the shape and atoms relaxed, at 0 K", "program": "dft", "known_error": "In our tests of r²SCAN on nine mostly stiff crystals without moments, the gap's dE/d ln V was on average 1.0 eV from the measured one and its dE/dP 7 meV per GPa, though a soft crystal's error per GPa can be many times that, and those tests say nothing of a magnet's slopes."}, "notes": ["The remaining notes are on the crystal's structure and ground state.", "r²SCAN can choose the wrong magnetic order, or give one to a crystal that really has none."], "caution": "The crystal's structure or ground state is in some doubt; see the notes after the results.", "structure": {"cell": {"a": 9.764}, "sites": [["Zn", "4a", 0, 0, 0], ["V", "16e", 0.3889, 0.3889, 0.3889], ["S", "16e", 0.1358, 0.1358, 0.1358], ["S", "16e", 0.6258, 0.6258, 0.6258]], "relaxed_in": "r²SCAN", "starting_structure": "a calculated one from the Alexandria database"}, "values": {"gap_slope_with_pressure_meV_per_GPa": -32.2, "gap_slope_with_log_volume_eV": 2.47, "least_direct_gap_slope_with_log_volume_eV": 2.98, "log_moment_slope_with_log_volume": 0.37, "hydrostatic_bulk_modulus_GPa": 76.8}, "ground_state": {"method": "r²SCAN", "program": "dft", "energy_above_hull_meV_per_atom": 0, "band_gap_eV": 0.65, "magnetic_order": "ferromagnetic"}, "notes_on_the_results": {"notes": ["With 2% less and more volume (steps of 0.02 in ln V), and the shape and atoms relaxed, in the same magnetic order, the pressure changes by +1.61 and −1.46 GPa, which is a bulk modulus of 76.8 GPa.", "The r²SCAN gap changes by −51 meV when squeezed and by +48 meV when stretched, so dE/d ln V is 2.47 eV and dE/dP is −32.2 meV per GPa.", "The least direct gap changes by −62 meV when squeezed and by +58 meV when stretched, so its dE/d ln V is 2.98 eV and its dE/dP is −38.8 meV per GPa.", "The integral of the spin density's size, which is 0.61 μB per atom, changes by −0.75% when squeezed and by +0.74% when stretched, so d ln m/d ln V is 0.37. The net moment doesn't change.", "The remaining notes are on the crystal's structure and ground state.", "Without a U, the gap in r²SCAN of a compound with moments on an open d shell can be several times too narrow."]}, "run_times": {"this_property": ["r²SCAN relaxation in a fixed cell, 3 runs (13 atoms, 6×6×6 k-mesh, spin-polarised): from 8 s (3 steps) to 25 s (4 steps) on 16 vCPUs, summing to 42 s.", "r²SCAN single point with band energies, 3 runs (13 atoms, 6×6×6 k-mesh, bands at 22 k-points, spin-polarised): 6 to 14 s each on 16 vCPUs, summing to 27 s.", "Together these used 18 vCPU-minutes."]}}